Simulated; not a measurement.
{"formula": "Gd2YMg3Rh2Cu", "space_group": "Amm2", "property": "orbital make-up of the electronic states", "method": {"name": "r²SCAN, with Löwdin's projections of the states", "program": "our DFT code", "known_error": "In our tests on 61 crystals, our DFT code and VASP agreed within 0.05 eV on a centre and 1 point on a share nine times in ten, but another choice of orbitals often changes a share by 10 to 60% of itself, and typically moves a centre by 0.1 eV, or by 0.3 for an early metal's d and 0.7 for a metal's p."}, "notes": ["Our DFT code projects the states on free atoms' orbitals, made orthogonal by Löwdin's method, and our own script averages over energy, so counts and shares are approximate.", "A shell's centre is the mean energy of the middle 80% of its filled states, over all its element's atoms, and its marks are the means around their 10% and 90% points. Its count includes its share of the bonds, so a formally empty shell has one too.", "r²SCAN puts Gd's filled 4f states about 3 eV too high, and its empty ones too low.", "Energies are from the Fermi level, and states are counted down to −12 eV, or −17 for Gd 5d and Y 4d. A shell may have gaps between its marks, so its centre is a mean and needn't be a level. Weight in a distant band can pull a mark far out, and the centre too.", "Densities of states are of both spins, and are converged to about 5%, except beside narrow peaks and in dips. Those at the Fermi level are averaged over about 0.1 eV, so beside a steep edge they take in its tail.", "The rest of the states lies in shells that aren't named, such as most elements' outer s, or in no orbital, as between the atoms. Most metals' empty p shells aren't projected on, so their neighbours' counts and shares take in part of that weight.", "The d shells of Gd and Y are wide enough to take in part of the neighbours' states, so their weight in the filled states and at the Fermi level can be too high.", "These states are calculated without spin–orbit coupling, which would split Gd 4f.", "The remaining notes are on the crystal's structure and ground state.", "r²SCAN can choose the wrong magnetic order in a metal."], "structure": {"cell": {"a": 3.97, "b": 12.848, "c": 7.376}, "sites": [["Gd", "4d", 0, 0.2088, 0], ["Y", "2a", 0, 0, 0.3729], ["Mg", "2b", 0.5, 0, 0.0349], ["Mg", "4e", 0.5, 0.1208, 0.6677], ["Rh", "4e", 0.5, 0.1673, 0.2899], ["Cu", "2a", 0, 0, 0.7896]], "relaxed_in": "r²SCAN", "starting_structure": "a calculated one from the Open Quantum Materials Database"}, "values": {"filled_shells": {"Gd 5d": {"electrons_per_atom": 2.3, "centre_eV": -2.1, "lower_mark_eV": -3.8, "upper_mark_eV": -0.3}, "Gd 4f": {"electrons_per_atom": 7.0, "centre_eV": -5.28, "lower_mark_eV": -5.3, "upper_mark_eV": -5.2}, "Y 4d": {"electrons_per_atom": 2.2, "centre_eV": -2.03, "lower_mark_eV": -3.7, "upper_mark_eV": -0.3}, "Rh 4d": {"electrons_per_atom": 8.6, "centre_eV": -2.32, "lower_mark_eV": -3.1, "upper_mark_eV": -1.4}, "Cu 3d": {"electrons_per_atom": 9.8, "centre_eV": -3.31, "lower_mark_eV": -3.7, "upper_mark_eV": -2.9}}, "states_at_the_fermi_level_per_eV_per_atom": 0.62, "mean_states_per_eV_per_atom_in_ranges_from_the_fermi_level": {"−1.5 to 0 eV": 0.5, "−0.3 to 0 eV": 0.62, "0 to 0.3 eV": 0.63, "0 to 1.5 eV": 0.64}, "shares_at_the_fermi_level_percent": {"Gd 5d": 32, "Y 4d": 16, "Rh 4d": 11, "Gd 4f": 2, "Cu 3d": 1, "the rest": 37}, "states_at_the_fermi_level_per_eV_per_atom_of_its_element": {"Gd 5d": 0.91, "Gd 4f": 0.044, "Y 4d": 0.92, "Rh 4d": 0.32, "Cu 3d": 0.078}}, "ground_state": {"method": "r²SCAN", "program": "our DFT code", "energy_above_hull_meV_per_atom": 5, "magnetic_order": "ferromagnetic"}, "notes_on_the_results": {"notes": ["Within 1.5 eV of the Fermi level the density of states, per eV and atom and averaged over about 0.1 eV, is highest (0.73) at +0.85 eV. Within 1.5 eV of the Fermi level it is lowest (0.32) at −0.70 eV."]}, "run_times": {"this_property": ["Our DFT code, r²SCAN single point with density of states, 2 runs (9 atoms, 2,057-point k-mesh for the density of states, spin-polarised): 77 s (324 k-points) and 2.3 min (1,134 k-points) on 16 vCPUs (AMD EPYC)."]}}